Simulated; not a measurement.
{"formula": "TlTe2S4", "space_group": "C2", "property": "Bader charges", "method": {"name": "r²SCAN+rVV10, with Bader's analysis of the density", "program": "our DFT code", "known_error": "In our tests on over 100 crystals, our DFT code's and VASP's mean charges of an element differed by 0.01 e in the median, and by about 0.3 e at most, in perchlorates, where our DFT code's match a calculation with all the electrons."}, "notes": ["Sites are numbered by element in the order of the structure's list, and are given only where an element's atoms differ by 0.05 e or more.", "A Bader charge is not an oxidation state: in a salt it's usually smaller, and in an alloy it also counts how the atoms share the space.", "Our own script averages the atoms' charges, and gives any maximum of the density on a bond between two like atoms of a non-metal or metalloid to those atoms.", "The values leave out spin–orbit coupling.", "The remaining notes are on the crystal's structure and ground state.", "Without spin–orbit coupling, a narrow gap in r²SCAN+rVV10 of a compound of Sb, Te, Hg or Tl can be too wide as well as too narrow."], "structure": {"cell": {"a": 11.011, "b": 10.92, "c": 7.884, "beta": 121.15}, "sites": [["Tl", "2a", 0, 0, 0], ["Tl", "2b", 0, 0.0948, 0.5], ["Te", "4c", 0.0098, 0.4784, 0.744], ["Te", "4c", 0.1912, 0.792, 0.755], ["S", "4c", 0.0372, 0.7934, 0.2998], ["S", "4c", 0.0109, 0.2688, 0.2342], ["S", "4c", 0.1834, 0.4945, 0.644], ["S", "4c", 0.2317, 0.5001, 0.1327]], "relaxed_in": "r²SCAN+rVV10", "starting_structure": "a calculated one from the Open Quantum Materials Database"}, "values": {"mean_charges_e": {"Tl": 0.66, "Te": 1.08, "S": -0.7}, "charges_of_unlike_sites_e": {"Te1": 1.23, "Te2": 0.92, "S1": -0.66, "S2": -0.75, "S3": -0.69, "S4": -0.71}, "mean_basin_volumes_Å3": {"Tl": 30.5, "Te": 25.4, "S": 30.0}}, "ground_state": {"method": "r²SCAN+rVV10", "program": "our DFT code", "energy_above_hull_meV_per_atom": 70, "magnetic_order": "none"}, "run_times": {"this_property": ["Our DFT code, r²SCAN+rVV10 single point with Bader charges (14 atoms, 100 k-points): 35 s on 16 vCPUs (Intel Xeon)."]}}